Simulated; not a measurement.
{"material": "amorphous SiO₂/largely crystalline HfO₂ with an oxide layer of Pb", "family": "dipole layers between amorphous silica and largely crystalline hafnia", "design": {"dopant": "Pb", "codopant": null, "share": 50}, "added_cations_1e14_per_cm2": {"Pb": 7.26}, "method": "Learned potentials made this structure. NEP89 quenched the two films, and PET-MAD relaxed them, and then, with every mass set to 25 u, melted the middle of the stack at 5000 K, held it at 3200 K for 4.5 ps, cooled it to 1400 K in 9 ps and then to 100 K, and relaxed it. r²SCAN at 500 eV (PAW, Γ point, dipole correction) then relaxed it for up to 12 steps, towards 0.12 eV/Å. Atoms tagged 0 stayed where the potentials put them, and those tagged 2 moved as one body. The undoped stacks' and crystalline oxides' values were calculated beforehand in the DFT code, with the same PAW files. A threshold shift is the vacuum step of a blank, which is the same stack with a layer of HfO₂, less this stack's.", "check_against_measurements": "This method missed its check: for six elements, differences between mean shifts were 0.32 V off, where 0.25 was allowed and predicting no change gives 0.44. That supports a large change's direction, and not its size. The other quantities are unchecked. No measured shift was compared for Pb.", "limits": "There is no silicon channel, gate metal or fixed charge, and the layer was put at the interface by hand. The potentials have no explicit long-range electrostatics. PET-MAD's energies favour large dipoles more than r²SCAN's do, so it probably exaggerates differences between layers. The slab's free faces can set its gap. The melt's height is fixed by an assumed volume for each oxide, which the added thickness mostly repeats.", "note": "This is one small glass. Its step scatters from glass to glass by 0.6 to 1.2 V, depending on the layer, so only the mean of many is a prediction. A state's shares are as the DFT code divides it among the atoms, and another division would give other shares.", "zero_of_the_shifts": "The blank only adds HfO₂ to HfO₂, which should shift nothing, yet its vacuum step lies 0.26 ± 0.05 V from that of the stack with no layer, for an unknown cause. So the zero of these shifts is unsure by about that much, and those from the blank were mostly more negative than the measured ones.", "threshold_shift_of_all_cells_V": {"mean": -0.876, "standard_error": 0.071, "cells": 128, "mean_from_the_stack_with_no_layer": -0.611}, "r2SCAN": {"vacuum_step_hafnia_less_silica_eV": -1.719, "slab_gap_eV": 3.388, "highest_filled_state_shares": {"O": 0.82, "Si": 0.01, "Hf": 0.02, "Pb": 0.15}, "lowest_empty_state_shares": {"O": 0.38, "Si": 0.01, "Hf": 0.05, "Pb": 0.56}, "threshold_shift_V": -0.071, "largest_force_left_eV_per_angstrom": 0.405, "dopants": {"Pb": {"effective_coordination_number": 3.76, "oxygen_bond_angstrom": 2.372, "share_of_its_oxygens_on_Si": 0.38, "share_of_its_oxygens_on_Hf": 0.67}}, "Si_O_Si_bridges": 43, "oxygens_on_one_Si": 10, "O_O_bonds": 0}, "structure_from_the_learned_potentials": {"cell_angstrom": [10.5, 10.5, 30.0], "elements": "O O Si O Si O Si O O O O Si O Si O O Si O O O O O O Si O O O O Si O O O Si Si Si O O Si O O Si O Si O O Si Si O O Si O Si Si O Si Si O O O O O O O O O O O Si O O Si Si Hf O O Hf O Hf Hf O O O O O O Hf O Hf O O O O O Hf Hf O Hf Hf O O Hf Hf O O Hf Hf Hf O O Hf O Hf O O O O O O Hf Hf O O O Hf O Hf O O O O O O O O O O O O Hf O O O Hf Hf O Pb O Pb O O Pb O Pb Pb O Pb Pb Pb O O", "tags": "1110001100010010101011111100111101111010010011000101000010111001101101012222221122122222112122221221112112112121112222121212112111211111211211211111111111111111", "positions_angstrom": [[7.114, 2.618, 10.708], [3.074, 5.768, 10.266], [0.174, 7.418, 11.444], [10.055, 2.446, 9.236], [4.059, 4.326, 6.286], [10.076, 6.903, 8.078], [2.931, 6.383, 11.78], [0.345, 0.59, 12.535], [9.13, 8.247, 6.2], [6.52, 6.773, 8.041], [8.006, 0.011, 6.132], [4.365, 8.926, 10.873], [5.602, 4.932, 6.22], [1.937, 6.441, 5.978], [0.945, 7.673, 10.031], [5.473, 0.71, 6.869], [7.911, 6.51, 11.288], [7.048, 4.171, 8.273], [9.925, 8.787, 12.005], [9.766, 10.467, 7.984], [9.215, 0.229, 10.352], [5.488, 8.126, 10.067], [3.405, 9.714, 9.834], [3.019, 0.786, 9.681], [4.936, 3.982, 9.88], [8.148, 0.588, 12.512], [3.003, 5.303, 5.44], [2.064, 6.485, 7.604], [2.286, 7.982, 17.247], [7.191, 6.919, 12.666], [2.132, 3.487, 9.579], [3.721, 5.549, 12.883], [3.913, 1.186, 6.713], [9.542, 10.409, 11.878], [6.57, 3.936, 9.856], [4.89, 9.987, 12.011], [1.378, 6.694, 12.295], [9.46, 9.825, 6.494], [7.15, 5.204, 10.703], [7.665, 1.368, 8.326], [1.809, 9.397, 6.236], [7.978, 7.668, 10.122], [6.841, 5.403, 7.218], [6.835, 9.361, 8.245], [4.449, 5.593, 17.2], [0.889, 2.624, 10.196], [6.793, 7.977, 9.1], [0.389, 10.054, 5.71], [3.007, 0.001, 6.003], [4.416, 1.052, 12.178], [3.948, 2.685, 5.994], [3.432, 4.43, 9.383], [1.074, 7.456, 8.439], [0.328, 6.162, 5.673], [9.141, 1.09, 9.0], [9.542, 6.713, 6.551], [3.04, 1.127, 13.078], [3.537, 4.511, 7.767], [4.062, 1.556, 10.685], [5.728, 1.793, 12.791], [9.518, 6.261, 11.497], [3.166, 1.264, 8.158], [1.465, 8.93, 7.799], [0.483, 3.227, 11.596], [3.532, 7.898, 11.772], [2.218, 7.992, 5.474], [1.458, 10.35, 14.786], [7.308, 2.044, 12.277], [8.254, 5.712, 6.438], [1.531, 1.101, 10.191], [6.946, 0.243, 7.375], [1.469, 1.016, 13.635], [9.807, 8.692, 24.122], [2.803, 2.194, 22.554], [8.052, 4.598, 24.549], [8.056, 0.784, 23.034], [9.802, 2.196, 22.551], [4.554, 0.784, 23.037], [4.729, 4.83, 19.12], [10.021, 0.289, 19.135], [2.804, 7.442, 22.537], [1.055, 9.836, 24.554], [4.831, 0.323, 16.464], [8.058, 9.84, 24.555], [9.806, 4.915, 22.734], [6.306, 8.693, 24.126], [6.304, 10.169, 22.745], [1.057, 6.03, 23.017], [8.051, 10.294, 16.754], [7.924, 0.852, 20.907], [4.552, 9.84, 24.56], [0.885, 8.695, 20.555], [9.81, 7.442, 22.534], [2.806, 3.448, 24.135], [6.305, 3.451, 24.13], [8.053, 2.154, 24.506], [3.085, 2.372, 20.473], [9.804, 3.449, 24.133], [9.807, 10.169, 22.738], [2.252, 6.906, 18.509], [4.478, 10.265, 18.34], [5.658, 7.234, 17.139], [4.556, 2.152, 24.51], [2.894, 1.131, 18.793], [6.53, 7.504, 20.343], [1.055, 0.783, 23.033], [9.56, 2.107, 20.325], [6.36, 6.134, 18.896], [1.055, 7.394, 24.493], [9.774, 7.392, 20.403], [1.056, 4.592, 24.55], [1.034, 5.066, 18.725], [5.414, 7.553, 15.06], [3.268, 9.219, 19.746], [6.305, 4.916, 22.729], [8.058, 7.4, 24.488], [6.3, 2.195, 22.55], [2.807, 4.913, 22.736], [2.65, 7.495, 20.481], [8.056, 6.033, 23.015], [2.809, 4.103, 19.284], [4.557, 4.597, 24.551], [6.143, 0.769, 18.833], [2.805, 8.691, 24.125], [0.063, 3.535, 19.457], [8.024, 10.398, 18.74], [1.051, 2.149, 24.507], [4.508, 6.521, 20.683], [8.238, 8.675, 19.931], [8.328, 1.961, 18.582], [6.307, 7.446, 22.536], [4.765, 3.579, 20.77], [1.101, 6.148, 20.867], [1.184, 1.274, 20.88], [2.092, 7.293, 15.806], [1.033, 4.605, 16.873], [4.559, 7.399, 24.488], [5.896, 8.677, 18.718], [6.39, 2.289, 20.33], [2.805, 10.167, 22.741], [5.926, 3.388, 18.528], [4.56, 1.056, 20.904], [4.556, 6.032, 23.016], [1.418, 10.273, 19.448], [7.509, 7.108, 16.537], [5.793, 5.539, 13.788], [3.846, 8.538, 17.165], [0.229, 0.897, 16.328], [8.008, 3.137, 13.204], [8.004, 3.502, 20.571], [8.213, 4.472, 18.426], [9.933, 6.337, 18.783], [10.11, 4.033, 13.386], [6.556, 1.71, 16.501], [1.369, 9.288, 17.6], [2.681, 5.058, 15.566], [3.606, 9.018, 14.669], [7.642, 8.491, 14.882], [0.924, 2.325, 14.426], [8.066, 6.335, 20.939]]}, "structure_after_r2SCAN": {"cell_angstrom": [10.5, 10.5, 30.0], "elements": "O O Si O Si O Si O O O O Si O Si O O Si O O O O O O Si O O O O Si O O O Si Si Si O O Si O O Si O Si O O Si Si O O Si O Si Si O Si Si O O O O O O O O O O O Si O O Si Si Hf O O Hf O Hf Hf O O O O O O Hf O Hf O O O O O Hf Hf O Hf Hf O O Hf Hf O O Hf Hf Hf O O Hf O Hf O O O O O O Hf Hf O O O Hf O Hf O O O O O O O O O O O O Hf O O O Hf Hf O Pb O Pb O O Pb O Pb Pb O Pb Pb Pb O O", "tags": "1110001100010010101011111100111101111010010011000101000010111001101101012222221122122222112122221221112112112121112222121212112111211111211211211111111111111111", "positions_angstrom": [[7.15, 2.598, 10.673], [3.078, 5.744, 10.263], [0.171, 7.381, 11.425], [10.055, 2.446, 9.236], [4.059, 4.326, 6.286], [10.076, 6.903, 8.078], [2.913, 6.339, 11.784], [0.448, 0.418, 12.585], [9.13, 8.247, 6.2], [6.52, 6.773, 8.041], [8.006, 0.011, 6.132], [4.358, 8.881, 10.874], [5.602, 4.932, 6.22], [1.937, 6.441, 5.978], [0.954, 7.662, 10.028], [5.473, 0.71, 6.869], [7.918, 6.49, 11.258], [7.048, 4.171, 8.273], [9.899, 8.732, 11.973], [9.766, 10.467, 7.984], [9.278, 0.242, 10.362], [5.492, 8.102, 10.065], [3.398, 9.671, 9.832], [3.043, 0.749, 9.669], [4.942, 3.959, 9.881], [8.228, 0.598, 12.515], [3.003, 5.303, 5.44], [2.064, 6.485, 7.604], [2.194, 7.035, 17.087], [7.204, 6.866, 12.641], [2.136, 3.476, 9.582], [3.668, 5.474, 12.887], [3.913, 1.186, 6.713], [9.598, 10.371, 11.884], [6.578, 3.916, 9.842], [4.89, 9.94, 12.007], [1.358, 6.647, 12.278], [9.46, 9.825, 6.494], [7.147, 5.184, 10.69], [7.665, 1.368, 8.326], [1.809, 9.397, 6.236], [7.989, 7.657, 10.106], [6.841, 5.403, 7.218], [6.835, 9.361, 8.245], [4.417, 4.794, 17.02], [0.902, 2.594, 10.179], [6.793, 7.977, 9.1], [0.389, 10.054, 5.71], [3.007, 0.001, 6.003], [4.482, 1.024, 12.116], [3.948, 2.685, 5.994], [3.439, 4.412, 9.382], [1.074, 7.456, 8.439], [0.328, 6.162, 5.673], [9.141, 1.09, 9.0], [9.542, 6.713, 6.551], [3.109, 1.195, 12.982], [3.537, 4.511, 7.767], [4.152, 1.501, 10.607], [5.792, 1.754, 12.737], [9.524, 6.209, 11.45], [3.166, 1.264, 8.158], [1.465, 8.93, 7.799], [0.468, 3.153, 11.588], [3.536, 7.84, 11.761], [2.218, 7.992, 5.474], [1.798, 10.474, 14.889], [7.365, 2.025, 12.239], [8.254, 5.712, 6.438], [1.562, 1.083, 10.195], [6.946, 0.243, 7.375], [1.591, 0.961, 13.617], [9.687, 7.74, 23.941], [2.683, 1.242, 22.372], [7.932, 3.646, 24.368], [7.936, -0.168, 22.853], [9.681, 1.244, 22.369], [4.434, -0.168, 22.856], [4.597, 3.932, 18.935], [9.838, -0.643, 19.001], [2.684, 6.49, 22.356], [0.935, 8.884, 24.373], [4.664, -0.436, 16.432], [7.938, 8.888, 24.374], [9.685, 3.963, 22.553], [6.186, 7.741, 23.945], [6.184, 9.217, 22.564], [0.937, 5.078, 22.836], [7.646, 9.175, 16.718], [7.795, -0.066, 20.733], [4.432, 8.888, 24.378], [0.741, 7.747, 20.349], [9.69, 6.49, 22.353], [2.686, 2.496, 23.954], [6.184, 2.499, 23.949], [7.933, 1.202, 24.325], [2.939, 1.426, 20.301], [9.683, 2.497, 23.951], [9.686, 9.217, 22.557], [2.214, 5.941, 18.361], [4.334, 9.384, 18.298], [5.627, 6.41, 16.991], [4.436, 1.2, 24.329], [2.71, 0.228, 18.598], [6.419, 6.554, 20.212], [0.935, -0.169, 22.851], [9.436, 1.186, 20.116], [6.269, 5.188, 18.797], [0.935, 6.442, 24.312], [9.662, 6.424, 20.222], [0.935, 3.64, 24.369], [0.965, 4.142, 18.584], [5.572, 7.15, 15.073], [3.115, 8.328, 19.634], [6.185, 3.964, 22.548], [7.938, 6.448, 24.307], [6.18, 1.243, 22.369], [2.687, 3.961, 22.555], [2.529, 6.589, 20.309], [7.936, 5.081, 22.834], [2.692, 3.181, 19.186], [4.436, 3.645, 24.37], [6.01, -0.124, 18.714], [2.685, 7.739, 23.944], [-0.018, 2.564, 19.178], [7.855, 9.442, 18.656], [0.931, 1.197, 24.326], [4.381, 5.584, 20.528], [8.134, 7.708, 19.788], [8.18, 1.015, 18.366], [6.187, 6.494, 22.355], [4.66, 2.65, 20.584], [0.983, 5.19, 20.678], [1.054, 0.338, 20.698], [1.915, 6.317, 15.695], [1.254, 3.462, 16.768], [4.438, 6.447, 24.307], [5.777, 7.774, 18.644], [6.278, 1.41, 20.152], [2.685, 9.215, 22.56], [5.79, 2.49, 18.324], [4.412, 0.1, 20.69], [4.435, 5.08, 22.834], [1.221, 9.327, 19.196], [7.459, 5.922, 16.479], [5.848, 5.33, 13.584], [3.718, 7.69, 17.038], [0.649, 1.324, 16.389], [8.034, 3.16, 13.138], [7.909, 2.588, 20.36], [8.052, 3.665, 18.174], [9.848, 5.388, 18.567], [10.096, 4.056, 13.299], [6.533, 0.834, 16.441], [1.226, 8.273, 17.468], [2.785, 4.316, 15.242], [3.746, 8.743, 14.76], [8.105, 7.582, 15.149], [0.964, 2.316, 14.291], [7.97, 5.378, 20.771]]}, "run_times": ["melt and quench of 2 cells with the learned potential PET-MAD, 64 runs (160 atoms): 1,930 to 5,071 s each on 4 vCPUs (AMD EPYC, Intel Xeon).", "r²SCAN relaxation, 128 runs (160 atoms): 90 to 915 s each on 16 vCPUs (AMD EPYC, Intel Xeon).", "HSE06 single point, 4 runs (160 atoms): 415 to 471 s each on 16 vCPUs (AMD EPYC)."]}